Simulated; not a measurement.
{"series": "Core levels after adsorption of H2S and the thiols, RSH, on amorphous Al₂O₃ with 7.2 OH per nm²", "what_changes": "the group R", "about": "These values are gathered from the members' own records, and the series may have further members that aren't given here. A pair of members is compared in the methods that have both. The methods disagree on it if two put it in opposite orders, each by more than any stated margin, and it's otherwise too close to tell if one is within that margin. Signs are counted likewise. A percentage is null where the mean size is within the margin. Agreement between methods doesn't show that they're right.", "quantities": [{"quantity": "S 2p3/2 binding energy from the clean face's vacuum level, in eV", "methods_and_checks": ["Plane-wave PAW DFT in VASP 6.6.1, as the difference of total energies with and without a core hole, corrected on a surface for the hole's periodic images. Each functional takes the same structure, which r²SCAN+rVV10 in our DFT code relaxed, mostly from a learned potential's proposal. Each element's binding energies are tied to one measured line, so the functionals' agreement on their size shows little, and it's their changes between members that test them. The runs have a frozen core, and on our test molecules r²SCAN's 2p shifts of Al, Si, P and S were on average 6 to 7% larger than all-electron PySCF's, by up to 0.6 eV, and some metals' were off by as large a share or more. A small shift whose initial- and final-state parts nearly cancel can be off by a larger one. A member with unlike atoms of an element gives the sort that its note names. Unless the quantity names an element, that atom can be of another element from one member to the next, as the one that binds comes first. Outside metals each face has its own zero, its vacuum level, so a change of binding energy between faces includes that of their potentials, and spectra wouldn't show it as it stands. Members can differ in their site and coverage, and their own records have the known errors."], "members": [{"member": "MeSH", "note": "2p3/2 of S in MeSH, bonded to H and C, and to Al of the surface; its sort is unchecked against measurements", "r²SCAN": 169.62, "HSE06": 169.67, "PBEsol": 169.57}, {"member": "EtSH", "note": "2p3/2 of S in EtSH, bonded to H and C, and to Al of the surface; its sort is unchecked against measurements", "r²SCAN": 169.42, "HSE06": 169.47, "PBEsol": 169.36}, {"member": "HexSH", "note": "2p3/2 of S in HexSH, bonded to H and C, and to Al of the surface; its sort is unchecked against measurements", "r²SCAN": 169.24, "HSE06": 169.28, "PBEsol": 169.2}, {"member": "PhSH", "note": "2p3/2 of S in PhSH (which has no bond to the surface), bonded to H and C; its sort is unchecked against measurements", "r²SCAN": 169.52, "HSE06": 169.58, "PBEsol": 169.45}], "agreement": {"margin": 0.1, "all methods": {"on_each_member's_sign": {"agree": 4, "disagree": 0}, "on_each_pair's_order": {"agree": 4, "disagree": 0, "too_close_to_tell": 2}}, "HSE06 against r²SCAN": {"on_each_member's_sign": {"agree": 4, "disagree": 0}, "on_each_pair's_order": {"agree": 4, "disagree": 0, "too_close_to_tell": 2}, "mean_difference": 0.05, "mean_absolute_difference_as_percent_of_the_mean_size": 0.0, "mean_absolute_difference_in_changes_between_members_as_percent_of_their_mean_size": 4.8}, "PBEsol against r²SCAN": {"on_each_member's_sign": {"agree": 4, "disagree": 0}, "on_each_pair's_order": {"agree": 4, "disagree": 0, "too_close_to_tell": 2}, "mean_difference": -0.055, "mean_absolute_difference_as_percent_of_the_mean_size": 0.0, "mean_absolute_difference_in_changes_between_members_as_percent_of_their_mean_size": 8.1}}}, {"quantity": "shift of the named atom's line from the free molecule's, in eV", "methods_and_checks": ["Plane-wave PAW DFT in VASP 6.6.1, as the difference of total energies with and without a core hole, corrected on a surface for the hole's periodic images. Each functional takes the same structure, which r²SCAN+rVV10 in our DFT code relaxed, mostly from a learned potential's proposal. Each element's binding energies are tied to one measured line, so the functionals' agreement on their size shows little, and it's their changes between members that test them. The runs have a frozen core, and on our test molecules r²SCAN's 2p shifts of Al, Si, P and S were on average 6 to 7% larger than all-electron PySCF's, by up to 0.6 eV, and some metals' were off by as large a share or more. A small shift whose initial- and final-state parts nearly cancel can be off by a larger one. A member with unlike atoms of an element gives the sort that its note names. Unless the quantity names an element, that atom can be of another element from one member to the next, as the one that binds comes first. Outside metals each face has its own zero, its vacuum level, so a change of binding energy between faces includes that of their potentials, and spectra wouldn't show it as it stands. Members can differ in their site and coverage, and their own records have the known errors."], "members": [{"member": "MeSH", "note": "2p3/2 of S in MeSH, bonded to H and C, and to Al of the surface; counted from free MeSH's S bonded to H and C; its sort is unchecked against measurements", "r²SCAN": 0.16, "HSE06": 0.2, "PBEsol": 0.06}, {"member": "EtSH", "note": "2p3/2 of S in EtSH, bonded to H and C, and to Al of the surface; counted from free EtSH's S bonded to H and C; its sort is unchecked against measurements", "r²SCAN": 0.24, "HSE06": 0.28, "PBEsol": 0.14}, {"member": "PhSH", "note": "2p3/2 of S in PhSH (which has no bond to the surface), bonded to H and C; counted from free PhSH's S bonded to H and C; its sort is unchecked against measurements", "r²SCAN": 0.11, "HSE06": 0.15, "PBEsol": 0.02}], "agreement": {"margin": 0.1, "all methods": {"on_each_member's_sign": {"agree": 1, "disagree": 0, "too_close_to_tell": 2}, "on_each_pair's_order": {"agree": 1, "disagree": 0, "too_close_to_tell": 2}}, "HSE06 against r²SCAN": {"on_each_member's_sign": {"agree": 3, "disagree": 0}, "on_each_pair's_order": {"agree": 1, "disagree": 0, "too_close_to_tell": 2}, "mean_difference": 0.04, "mean_absolute_difference_as_percent_of_the_mean_size": 23.5, "mean_absolute_difference_in_changes_between_members_as_percent_of_their_mean_size": null}, "PBEsol against r²SCAN": {"on_each_member's_sign": {"agree": 1, "disagree": 0, "too_close_to_tell": 2}, "on_each_pair's_order": {"agree": 1, "disagree": 0, "too_close_to_tell": 2}, "mean_difference": -0.0967, "mean_absolute_difference_as_percent_of_the_mean_size": 56.9, "mean_absolute_difference_in_changes_between_members_as_percent_of_their_mean_size": null}}}, {"quantity": "C 1s binding energy from the clean face's vacuum level, in eV", "methods_and_checks": ["Plane-wave PAW DFT in VASP 6.6.1, as the difference of total energies with and without a core hole, corrected on a surface for the hole's periodic images. Each functional takes the same structure, which r²SCAN+rVV10 in our DFT code relaxed, mostly from a learned potential's proposal. Each element's binding energies are tied to one measured line, so the functionals' agreement on their size shows little, and it's their changes between members that test them. The runs have a frozen core, and on our test molecules r²SCAN's 2p shifts of Al, Si, P and S were on average 6 to 7% larger than all-electron PySCF's, by up to 0.6 eV, and some metals' were off by as large a share or more. A small shift whose initial- and final-state parts nearly cancel can be off by a larger one. A member with unlike atoms of an element gives the sort that its note names. Unless the quantity names an element, that atom can be of another element from one member to the next, as the one that binds comes first. Outside metals each face has its own zero, its vacuum level, so a change of binding energy between faces includes that of their potentials, and spectra wouldn't show it as it stands. Members can differ in their site and coverage, and their own records have the known errors."], "members": [{"member": "MeSH", "note": "1s of C in MeSH, bonded to 3 H and S; its sort is unchecked against measurements", "r²SCAN": 291.09, "HSE06": 291.13, "PBEsol": 291.0}, {"member": "EtSH", "note": "1s of C in EtSH, bonded to 2 H, C and S; its sort is unchecked against measurements", "r²SCAN": 291.27, "HSE06": 291.33, "PBEsol": 291.21}, {"member": "HexSH", "note": "1s of C in HexSH, bonded to 2 H, C and S; its sort is unchecked against measurements", "r²SCAN": 290.98, "HSE06": 291.02, "PBEsol": 290.94}, {"member": "PhSH", "note": "1s of C in PhSH (which has no bond to the surface), bonded to 2 C and S; its sort is unchecked against measurements", "r²SCAN": 291.01, "HSE06": 291.09, "PBEsol": 291.03}], "agreement": {"margin": 0.1, "all methods": {"on_each_member's_sign": {"agree": 4, "disagree": 0}, "on_each_pair's_order": {"agree": 3, "disagree": 0, "too_close_to_tell": 3}}, "HSE06 against r²SCAN": {"on_each_member's_sign": {"agree": 4, "disagree": 0}, "on_each_pair's_order": {"agree": 4, "disagree": 0, "too_close_to_tell": 2}, "mean_difference": 0.055, "mean_absolute_difference_as_percent_of_the_mean_size": 0.0, "mean_absolute_difference_in_changes_between_members_as_percent_of_their_mean_size": 14.7}, "PBEsol against r²SCAN": {"on_each_member's_sign": {"agree": 4, "disagree": 0}, "on_each_pair's_order": {"agree": 3, "disagree": 0, "too_close_to_tell": 3}, "mean_difference": -0.0425, "mean_absolute_difference_as_percent_of_the_mean_size": 0.0, "mean_absolute_difference_in_changes_between_members_as_percent_of_their_mean_size": 36.8}}}, {"quantity": "shift from the substrate's own line, of a surface atom that the species has changed, in eV", "methods_and_checks": ["Plane-wave PAW DFT in VASP 6.6.1, as the difference of total energies with and without a core hole, corrected on a surface for the hole's periodic images. Each functional takes the same structure, which r²SCAN+rVV10 in our DFT code relaxed, mostly from a learned potential's proposal. Each element's binding energies are tied to one measured line, so the functionals' agreement on their size shows little, and it's their changes between members that test them. The runs have a frozen core, and on our test molecules r²SCAN's 2p shifts of Al, Si, P and S were on average 6 to 7% larger than all-electron PySCF's, by up to 0.6 eV, and some metals' were off by as large a share or more. A small shift whose initial- and final-state parts nearly cancel can be off by a larger one. A member with unlike atoms of an element gives the sort that its note names. Unless the quantity names an element, that atom can be of another element from one member to the next, as the one that binds comes first. Outside metals each face has its own zero, its vacuum level, so a change of binding energy between faces includes that of their potentials, and spectra wouldn't show it as it stands. Members can differ in their site and coverage, and their own records have the known errors."], "members": [{"member": "MeSH", "note": "2p3/2 of surface Al bonded to 5 O, and to S of the species; its sort is unchecked against measurements", "r²SCAN": 0.62, "HSE06": 0.64, "PBEsol": 0.59}, {"member": "EtSH", "note": "2p3/2 of surface Al bonded to 5 O, and to S of the species; its sort is unchecked against measurements", "r²SCAN": 0.63, "HSE06": 0.65, "PBEsol": 0.6}, {"member": "HexSH", "note": "2p3/2 of surface Al bonded to 5 O, and to S of the species; its sort is unchecked against measurements", "r²SCAN": 0.55, "HSE06": 0.57, "PBEsol": 0.53}], "agreement": {"margin": 0.1, "all methods": {"on_each_member's_sign": {"agree": 3, "disagree": 0}, "on_each_pair's_order": {"agree": 0, "disagree": 0, "too_close_to_tell": 3}}, "HSE06 against r²SCAN": {"on_each_member's_sign": {"agree": 3, "disagree": 0}, "on_each_pair's_order": {"agree": 0, "disagree": 0, "too_close_to_tell": 3}, "mean_difference": 0.02, "mean_absolute_difference_as_percent_of_the_mean_size": 3.3, "mean_absolute_difference_in_changes_between_members_as_percent_of_their_mean_size": null}, "PBEsol against r²SCAN": {"on_each_member's_sign": {"agree": 3, "disagree": 0}, "on_each_pair's_order": {"agree": 0, "disagree": 0, "too_close_to_tell": 3}, "mean_difference": -0.0267, "mean_absolute_difference_as_percent_of_the_mean_size": 4.4, "mean_absolute_difference_in_changes_between_members_as_percent_of_their_mean_size": null}}}]}